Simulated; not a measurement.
{"formula": "YSc2Ga6", "space_group": "P6/mmm", "property": "relaxed structure and formation energy", "method": {"name": "r²SCAN", "program": "dft", "known_error": "On alloys and other crystals with few anions or none in our tests, it missed measured formation enthalpies by 0.05 eV per atom and volumes by 1.5% on average. Its competing phases and elements may have used any of our builds. Put on one zero, their energies agreed within 0.13 meV per atom in nine of ten, but about one magnetic run in fifty ended in another state."}, "notes": ["DFT took every step of the relaxation. No distortion of lower symmetry was looked for, except any that an order of spins or orbitals brings, so the crystal may be unstable against one.", "The hull is built from a list of measured and predicted phases of these elements, in the same method. Most of those were relaxed by a learned potential and then loosely by DFT, which in a few left the potential's cell as it was.", "In our tests the cohesive energies of 22 transition metals missed by 0.4 eV per atom on average, and a compound carries its elements' errors in proportion.", "The states at the Fermi level are averaged over about 0.1 eV.", "The formation energy is relative to hcp Y (ferromagnetic in r²SCAN, unlike the real metal; the moments lower that metal by about 40 meV per Y atom), hcp Sc (ferromagnetic in r²SCAN, unlike the real metal; the moments lower that metal by about 40 meV per Sc atom) and α-Ga.", "Our list of phases has no other structure of this formula, so none was compared."], "values": {"formation_energy_eV_per_atom": -0.629, "energy_above_hull_meV_per_atom": 45, "cohesive_energy_eV_per_atom": 3.87, "band_gap_eV": 0.0, "states_at_fermi_level_per_eV_per_atom": 0.36, "unenhanced_sommerfeld_coefficient_mJ_per_K2_per_mol_of_atoms": 0.85, "density_g_per_cm3": 5.95, "volume_Å3_per_atom": 18.52, "magnetic_order": "none", "dimensions_of_bonding": 3, "is_polar": false, "nearest_neighbours_Å": {"Ga–Ga": 2.41, "Sc–Ga": 3.02, "Y–Ga": 3.05}, "neighbours": {"Y": "12 Ga at 3.05 Å and 2 Y at 3.54 Å", "Sc": "12 Ga at 3.02 Å and 2 Sc at 3.54 Å", "Ga": "3 Ga (1 at 2.41 and 2 at 2.48 Å), 4 Sc at 3.02 Å and 2 Y at 3.05 Å"}, "lowest_mixture_of_other_formulas": [{"formula": "ScGa2", "space_group": "Imma", "share_of_atoms": 0.667, "formation_energy_eV_per_atom": -0.624, "structure_is_from": "the Materials Project"}, {"formula": "YGa2", "space_group": "P6/mmm", "share_of_atoms": 0.333, "formation_energy_eV_per_atom": -0.773, "structure_is_from": "the Materials Project"}], "energy_above_that_mixture_meV_per_atom": 45}, "structure": {"cell": {"a": 7.375, "c": 3.54}, "sites": [["Y", "1a", 0, 0, 0], ["Sc", "2c", "1/3", "2/3", 0], ["Ga", "6k", 0.3364, 0, 0.5]], "relaxed_in": "r²SCAN", "before_relaxation": {"source": "a calculated one from the Alexandria database", "space_group": "P6/mmm", "cell": {"a": 7.615, "c": 3.35}, "sites": [["Y", "1a", 0, 0, 0], ["Sc", "2c", "1/3", "2/3", 0], ["Ga", "6k", 0.3369, 0, 0.5]]}}, "notes_on_the_results": {"notes": ["No lower state came from starting with parallel or opposed spins."]}, "run_times": {"relaxation_and_ground_state": ["The learned potential PET-MAD, first guess at the structure, which DFT may not use (9 atoms): 15 s on 4 vCPUs (AMD EPYC).", "r²SCAN single point, 21 runs: from 4 s (9 atoms, 250 k-points, light settings) to 19 s (18 atoms, 5×5×5 k-mesh, spin-polarised, light settings) on 4 vCPUs (AMD EPYC), summing to 3.5 min.", "r²SCAN single point, 2 runs (18 atoms, spin-polarised, light settings): 15 s (162 k-points) and 18 s (180 k-points) on 16 vCPUs (AMD EPYC).", "r²SCAN relaxation, 3 runs (9 atoms): from 14 s (128 k-points, 5 steps) to 24 s (250 k-points, 8 steps) on 4 vCPUs (AMD EPYC), summing to 58 s.", "r²SCAN relaxation, 2 runs (9 atoms): 9 s (637 k-points, 5 steps) and 12 s (686 k-points, 6 steps) on 16 vCPUs (AMD EPYC).", "r²SCAN single point with band energies (9 atoms, 297 k-points, bands at 140 k-points): 12 s on 16 vCPUs (AMD EPYC).", "Together these used 36 vCPU-minutes."]}}